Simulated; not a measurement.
{"formula": "YNb2Co2", "space_group": "I4/mmm", "property": "magnetic ground state among collinear orders", "method": {"name": "r²SCAN", "program": "dft", "known_error": "On metals of V to Ni other than oxides and halides in our tests, it told rightly whether a magnet has a net moment or is an antiferromagnet in 82 of 96, made strong magnets' net moments 14% too large on average, and gave moments to 13 of 22 that have no magnetic order. Its competing phases and elements may have used any of our builds. Put on one zero, their energies agreed within 0.13 meV per atom in nine of ten, but about one magnetic run in fifty ended in another state."}, "notes": ["r²SCAN puts the magnetic metals Cr, Fe and Co too low in energy beside many of their compounds, so one that has been made can seem unstable, most of all where that element is among its competing phases."], "structure": {"cell": {"a": 4.264, "c": 9.778}, "sites": [["Y", "2a", 0, 0, 0], ["Nb", "4d", 0, 0.5, 0.25], ["Co", "4e", 0, 0, 0.3775]], "relaxed_in": "r²SCAN", "starting_structure": "a calculated one from the Alexandria database"}, "values": {"magnetic_order": "none", "kind_of_order_is_decided_in_this_method": true, "net_moment_μB_per_formula_unit": 0.0}, "ground_state": {"method": "r²SCAN", "program": "dft", "energy_above_hull_meV_per_atom": 96}, "notes_on_the_results": {"notes": ["No lower state came from starting with parallel or opposed spins."]}}